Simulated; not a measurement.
{"reaction": "[Ge(OH)₄] + HF ⇌ [GeF(OH)₃(H₂O)]", "what": "Exchange of hydroxide, oxide or water for HF, to give Ge(IV) with 1 × fluoride, at a net charge of 0", "ligand": {"name": "fluoride", "as_a_neutral_molecule": "HF", "SMILES_without_its_movable_protons,_and_with_its_donors_numbered": "[F-:1]"}, "about": "An equilibrium in water at 25 °C and infinite dilution, of the sort that decides what wet etches, cleans and polishes dissolve and keep in solution. A complex here has one central atom, and is given in its lowest form found, with whatever number of bound waters that has. Ions and ligands are crossed to fill series, so many of these species would really precipitate, polymerise or react further, or form too slowly to be seen, and none of that is considered.", "series": ["Exchange of hydroxide, oxide or water for HF, to give M(IV) with 1 × fluoride, at a net charge of 0", "Exchange of hydroxide, oxide or water for L, with a charge of 0, to give Ge(IV) with 1 × L, at a net charge of 0", "Exchange of hydroxide, oxide or water for HF, to give Ge(IV) with n × fluoride, at a net charge of 0", "Exchange of hydroxide, oxide or water for HF, to give Ge(IV) with 1 × fluoride, at a net charge of q"], "method": {"solvent": "There are two models of the water, both inside a continuum. The fuller one gives each solute 12 explicit outer waters, beyond any that are bound to its centre. The other has no outer waters. The continuum has no hydrogen bonds, and hydrates small or highly charged ions too weakly, so without outer waters a reaction that neutralises charge is often too favourable by many powers of ten.", "structures": "The learned potential OrbMol-v2, with a cheap continuum and corrections from DFT, searched the number of bound waters, the donors, the protons' places, the shape and the conformation. The lowest forms were then relaxed in B3LYP-D4 by PySCF, in C-PCM water with SMD's radii, with def2-SVP on H to F, def2-TZVP on heavier atoms (less the main groups' f functions), and diffuse functions on N, chalcogens and halogens. They were ranked by their free energy in ωB97M-V, the main method, less 8 kJ/mol for each bound water, which is our estimate of its gain from outer waters. The lowest was given outer waters, as were any close second and any likely form with one or two more bound waters, which may last only among outer ones. The lowest of those was then taken, by that method and the potential's vibrations, or by DFT's own where those were in doubt. It's used in every method. The model with no outer waters uses the form from which that cluster was begun, which needn't be its own lowest. Except under its clusters, a species is described below as it is with no outer waters.", "outer_waters": "The learned potential searched about 250 arrangements of the outer waters on that form, and B3LYP-D4 relaxed the whole of the likeliest cluster in which the solute keeps its protons and ligands. Its vibrations are from one-sided differences of DFT's forces, less the potential's estimate of their anharmonic error. A solute X has the chemical potential of X(H₂O)₁₂, less that of (H₂O)₁₂ at a twelfth of the liquid's concentration. One minimum so stands for the liquid's many arrangements. Bound waters may come off as it relaxes, which leaves more than 12 outer ones, and those further ones are subtracted at water's own chemical potential. The solute's conformation isn't searched again among the waters, so it may keep an inner hydrogen bond that they would really open. A free ligand, or an ion with only water's ligands, usually has the mean of two or three independent searches. Any CCSD(T) value with outer waters is ωB97M-V's, plus what CCSD(T) changes in the reaction without them, in which each proton is for this counted as H₃O⁺ less H₂O. There is none if a species has another form among the waters.", "free_energies": "All methods share the terms for nuclear motion: a rigid rotor with B3LYP-D4's unscaled harmonic vibrations, from differences of its forces, with Grimme's free-rotor entropy for modes under about 100 cm⁻¹. Small imaginary wavenumbers, which waters' nearly free turns often give, count as real. The terms include the spin's multiplicity and the symmetry number, which for a complex and its clusters is that of its donors on the nearest ideal polyhedron, halved if it's chiral and its ligand isn't. A linear complex has the whole molecule's, if that is larger. Other forms, conformers and orbital degeneracy aren't counted. Solutes are at 1 mol/L, and water is the pure liquid.", "energies": "Final energies are single points by PySCF, in the def2-TZVPD basis with density fitting, in SMD's continuum of water at 25 °C, with SMD18's radii for Br and I and at least 2 Å for each metal. Elements past Kr have def2's scalar-relativistic core potentials, and there is no other relativity, no spin–orbit coupling and no counterpoise correction. The second continuum is C-PCM, with 1.2 times the van der Waals radii (1.32 Å for H, and at least 2.4 Å for metals) and no surface tensions. The values in a vacuum are on the same structures. There most ions with two or more negative charges don't bind their last electrons, which only the basis holds in. CCSD(T) is a composite estimate of its basis limit in a vacuum, with ωB97M-V's solvation energy added: Hartree–Fock in quadruple zeta, MP2's correlation extrapolated from triple and quadruple zeta (both by PySCF), and Psi4's DLPNO-CCSD(T) less its local MP2 in triple zeta, with its normal cut-offs, but for a tight one on pairs and looser ones on triples. The bases are jun-cc-pV(n+d)Z for H, B to F and Al to Cl, cc-pwCVnZ for the d block, and aug-cc-pwCVnZ less its highest diffuse shell for the heavier p block, with core potentials from Cu on. The d block's outer cores and the heavier p block's d shells are correlated, and other cores are frozen. On 14 small reactions of ours, the local approximation was 0.014 eV (0.6% of their mean size) from canonical CCSD(T) on average, and at most 0.04 eV (3%), and bound every complex a little too weakly.", "water": "With outer waters, a water molecule's chemical potential is the step from (H₂O)₁₂ to (H₂O)₁₃, by the means of about 16 searches of each. Without them, it's that of one molecule in the continuum, at 55.34 mol/L.", "properties": "Charges, spins and Wiberg's bond orders are of ωB97M-V's orbitals in SMD, in intrinsic atomic orbitals that are built on the free atoms' Hartree–Fock orbitals. The frontier levels are that calculation's too, where the lowest empty one is often a diffuse state, and the dipole is about the centre of mass.", "tests": "Of 464 species that were searched again with twice the starts, 13 came out over 14 kJ/mol lower with outer waters, which is 2.5 powers of ten in a constant, and 13 as much higher. The largest fall was 25 kJ/mol. Of 925 searches of outer waters on ions that had several, 1 ended over 25 kJ/mol above their middle one, or the lower of two. Such a stray is left out, but wouldn't be noticed in a complex with a ligand, which nearly always has only one. In 189 reactions with no outer waters, ωB97M-V/def2-QZVPPD was 2.9 kJ/mol from the main method on average (4.2% of their free energies' mean size). In 189 reactions with no outer waters, ωB97M-V by Psi4 was 0.9 kJ/mol from the main method on average (1.3% of their free energies' mean size).", "runs": "The runs below include those on rival forms, whose warnings needn't apply to the forms that are used."}, "results": [{"model": "with 12 outer waters", "equation": "[Ge(OH)₄] + HF ⇌ [GeF(OH)₃(H₂O)]", "known_error": "We found too few measured constants of this sort to check it. As a rough guide, this is the check of our binding constants. Against 553 binding constants that were measured, or follow from measured constants, ωB97M-V's values with 12 outer waters were 2.5 powers of ten off on average (50% of their mean size), with a mean error of +1.8.", "scatter": "Independent searches of one solute's outer waters scatter by about 6 kJ/mol, which here is a standard deviation of about 1.3 in the value.", "log₁₀ K of exchange": {"ωB97M-V": 3.4, "PBE0-D3(BJ)": 0.4, "r²SCAN-D4": 2.3, "CCSD(T)": 1.1}, "agreement": "The 4 methods agree in sign, and span 3.0, or 88% of ωB97M-V's value. They share the structures and the model of the water, whose errors aren't in that spread."}, {"model": "with no outer waters", "equation": "[Ge(OH)₄] + HF ⇌ [GeF(OH)₃(H₂O)]", "known_error": "We found too few measured constants of this sort to check it. As a rough guide, this is the check of our binding constants. Against 553 binding constants that were measured, or follow from measured constants, ωB97M-V's values with no outer waters were 9.3 powers of ten off on average (185% of their mean size), with a mean error of +9.3.", "log₁₀ K of exchange": {"ωB97M-V": 2.9, "PBE0-D3(BJ)": 1.9, "r²SCAN-D4": 3.7, "LC-ωPBE-D3(BJ)": 2.0, "CCSD(T)": 0.6}, "agreement": "The 5 methods agree in sign, and span 3.1, or 107% of ωB97M-V's value. They share the structures and the model of the water, whose errors aren't in that spread.", "in_another_continuum": {"ωB97M-V in C-PCM": 3.0}}], "free_energy's_parts_kJ_per_mol": {"ωB97M-V energy in a vacuum": -59.6, "ωB97M-V SMD solvation": 2.3, "B3LYP-D4 nuclear motion, with spin and symmetry": 40.7, "total with no outer waters": -16.7, "ωB97M-V change to the model with outer waters": -2.5, "total with 12 outer waters": -19.2}, "species": [{"species": "[Ge(OH)₄]", "spin": "singlet", "coordination_number": 4, "shape": "tetrahedral", "bonds_to_the_centre": [{"donor": "OH", "B3LYP-D4_lengths_Å": [1.774, 1.774, 1.774, 1.774], "ωB97M-V_bond_orders": [0.78, 0.78, 0.78, 0.78]}], "ωB97M-V_charges_e": {"Ge": 1.8, "OH, on average": -0.45}, "most_positive_proton": {"on": "O", "ωB97M-V_charge_e": 0.421, "B3LYP-D4_bond_length_Å": 0.971}, "ωB97M-V_levels_eV": {"highest filled": -11.522, "lowest empty": 0.445}, "ωB97M-V_dipole_D": 0.01, "ωB97M-V_SMD_solvation_energy_kJ_per_mol": -80.2, "CCSD_T1_diagnostic": 0.0129, "B3LYP-D4_zero_point_energy_kJ_per_mol": 140.5, "B3LYP-D4_symmetric_stretch_of_the_bonds_to_the_centre_cm⁻¹": 674, "symmetry_number": 12, "searched": {"relaxations by the learned potential": 264, "constitutions ranked by DFT": 5, "forms that DFT began to relax": 7}, "its_clusters_with_outer_waters": [{"hydrogen_bonds_given_to_the_outer_waters": 4, "hydrogen_bonds_taken_from_them": 3, "ωB97M-V_charge_on_them_e": 0.18, "B3LYP-D4_bonds_to_the_centre_Å": {"OH": [1.765, 1.769, 1.777, 1.778]}, "ωB97M-V_chemical_potential_less_that_with_no_outer_waters_kJ_per_mol": 5.1}, {"hydrogen_bonds_given_to_the_outer_waters": 4, "hydrogen_bonds_taken_from_them": 5, "ωB97M-V_charge_on_them_e": 0.08, "B3LYP-D4_bonds_to_the_centre_Å": {"OH": [1.765, 1.768, 1.78, 1.783]}, "ωB97M-V_chemical_potential_less_that_with_no_outer_waters_kJ_per_mol": 11.3}, {"hydrogen_bonds_given_to_the_outer_waters": 4, "hydrogen_bonds_taken_from_them": 5, "ωB97M-V_charge_on_them_e": 0.08, "B3LYP-D4_bonds_to_the_centre_Å": {"OH": [1.767, 1.77, 1.775, 1.782]}, "ωB97M-V_chemical_potential_less_that_with_no_outer_waters_kJ_per_mol": 9.2}]}, {"species": "HF", "spin": "singlet", "most_positive_proton": {"on": "F", "ωB97M-V_charge_e": 0.511, "B3LYP-D4_bond_length_Å": 0.936}, "ωB97M-V_most_negative_donor's_charge_e": -0.51, "ωB97M-V_levels_eV": {"highest filled": -14.327, "lowest empty": 2.126}, "ωB97M-V_dipole_D": 2.17, "ωB97M-V_SMD_solvation_energy_kJ_per_mol": -17.9, "CCSD_T1_diagnostic": 0.01, "B3LYP-D4_zero_point_energy_kJ_per_mol": 23.4, "symmetry_number": 1, "searched": {"relaxations by the learned potential": 88, "constitutions ranked by DFT": 1, "forms that DFT began to relax": 1}, "its_clusters_with_outer_waters": [{"hydrogen_bonds_given_to_the_outer_waters": 1, "hydrogen_bonds_taken_from_them": 2, "ωB97M-V_charge_on_them_e": 0.17, "ωB97M-V_chemical_potential_less_that_with_no_outer_waters_kJ_per_mol": -12.1}, {"hydrogen_bonds_given_to_the_outer_waters": 1, "hydrogen_bonds_taken_from_them": 1, "ωB97M-V_charge_on_them_e": 0.16, "ωB97M-V_chemical_potential_less_that_with_no_outer_waters_kJ_per_mol": -9.1}, {"hydrogen_bonds_given_to_the_outer_waters": 1, "hydrogen_bonds_taken_from_them": 2, "ωB97M-V_charge_on_them_e": 0.17, "ωB97M-V_chemical_potential_less_that_with_no_outer_waters_kJ_per_mol": -8.6}]}, {"species": "[GeF(OH)₃(H₂O)]", "spin": "singlet", "coordination_number": 5, "shape": "trigonal bipyramidal", "opposite_each_other": ["F and H₂O"], "bonds_to_the_centre": [{"donor": "F", "B3LYP-D4_lengths_Å": [1.814], "ωB97M-V_bond_orders": [0.54]}, {"donor": "OH", "B3LYP-D4_lengths_Å": [1.78, 1.784, 1.784], "ωB97M-V_bond_orders": [0.76, 0.75, 0.75]}, {"donor": "H₂O", "B3LYP-D4_lengths_Å": [2.15], "ωB97M-V_bond_orders": [0.29]}], "ωB97M-V_charges_e": {"Ge": 1.8, "F": -0.62, "OH, on average": -0.46, "H₂O": 0.2}, "most_positive_proton": {"on": "O", "ωB97M-V_charge_e": 0.445, "B3LYP-D4_bond_length_Å": 0.973}, "ωB97M-V_levels_eV": {"highest filled": -11.513, "lowest empty": 0.501}, "ωB97M-V_dipole_D": 6.51, "ωB97M-V_SMD_solvation_energy_kJ_per_mol": -95.8, "CCSD_T1_diagnostic": 0.0126, "B3LYP-D4_zero_point_energy_kJ_per_mol": 177.9, "symmetry_number": 3, "searched": {"relaxations by the learned potential": 264, "constitutions ranked by DFT": 5, "forms that DFT began to relax": 9}, "other_forms": [{"form": "[GeF(OH)₃]", "spin": "singlet", "shape": "tetrahedral", "donors": {"F": 1, "OH": 3}, "free_energy_above_it_with_no_outer_waters_kJ_per_mol": {"ωB97M-V": -6.0, "PBE0-D3(BJ)": -10.4, "r²SCAN-D4": -3.1, "LC-ωPBE-D3(BJ)": -10.9}}], "B3LYP-D4_harmonic_wavenumbers_cm⁻¹": "65i 136 146 200 224 235 255 261 269 289 310 317 491 561 648 650 698 699 943 946 972 1572 3724 3774 3776 3788 3799", "B3LYP-D4_atoms_Å": "Ge 0.000 0.000 0.000; F 0.364 -1.444 -1.036; O 0.570 1.237 -1.153; O -1.751 -0.296 0.168; O 1.095 -0.523 1.303; O -0.451 1.704 1.230; H 0.954 0.813 -1.938; H -1.994 -1.126 -0.274; H 1.074 0.096 2.051; H -0.110 2.547 0.882; H -1.403 1.839 1.378", "forms_compared_with_outer_waters": {"about": "Each is from its own search, and as DFT left it. Their free energies are by ωB97M-V and the learned potential's vibrations, and are unsure by about 10 kJ/mol. ", "forms": [{"form": "[GeF(OH)₃(H₂O)]", "spin": "singlet", "shape": "trigonal bipyramidal", "donors": {"F": 1, "OH": 3, "H₂O": 1}, "free_energy_kJ_per_mol": 0}, {"form": "[GeF(OH)₃(H₂O)₂]", "spin": "singlet", "shape": "octahedral", "donors": {"F": 1, "OH": 3, "H₂O": 2}, "free_energy_kJ_per_mol": 15}, {"form": "[GeF(OH)₃]", "spin": "singlet", "shape": "tetrahedral", "donors": {"F": 1, "OH": 3}, "free_energy_kJ_per_mol": 16}]}, "its_clusters_with_outer_waters": [{"hydrogen_bonds_given_to_the_outer_waters": 5, "hydrogen_bonds_taken_from_them": 5, "ωB97M-V_charge_on_them_e": 0.13, "B3LYP-D4_bonds_to_the_centre_Å": {"F": [1.849], "OH": [1.787, 1.788, 1.795], "H₂O": [2.015]}, "ωB97M-V_chemical_potential_less_that_with_no_outer_waters_kJ_per_mol": -3.9}], "the_first_cluster's_B3LYP-D4_atoms_Å": "Ge 0.000 0.000 0.000; F 0.705 -1.573 -0.670; O 0.134 0.879 -1.559; O -1.569 -0.769 0.377; O 1.373 0.110 1.138; O -0.789 1.653 0.842; H 0.474 0.307 -2.300; H -1.703 -1.594 -0.164; H 1.370 0.911 1.721; H -0.273 2.515 0.698; H -1.733 1.793 0.582; O 3.615 -1.034 -2.546; H 3.424 -1.911 -2.142; H 3.685 -0.429 -1.771; O 2.198 2.742 -1.423; H 1.451 2.121 -1.582; H 2.877 2.156 -1.023; O 1.694 2.358 2.691; H 1.151 2.381 3.494; H 1.316 3.051 2.113; O 3.671 0.629 -0.303; H 4.455 0.634 0.266; H 2.914 0.373 0.279; O -1.979 2.583 -2.148; H -2.632 2.224 -1.516; H -1.196 2.001 -2.008; O -1.225 5.012 -1.114; H -1.546 4.157 -1.502; H -2.003 5.408 -0.693; O -3.359 1.295 -0.010; H -4.107 1.377 0.602; H -2.990 0.390 0.120; O -0.478 -2.803 -3.427; H 0.103 -2.011 -3.522; H -0.979 -2.850 -4.255; O -2.037 -2.955 -1.166; H -1.503 -2.876 -1.996; H -2.961 -2.955 -1.461; O 0.613 3.825 0.516; H 1.277 3.528 -0.159; H -0.029 4.383 0.009; O 1.166 -0.581 -3.576; H 1.236 -0.114 -4.422; H 2.103 -0.729 -3.263; O 2.656 -3.339 -1.295; H 3.142 -3.602 -0.499; H 1.926 -2.769 -0.970"}], "run_times": ["a search by a learned potential (OrbMol-v2, with a cheap continuum), with single points by B3LYP-D4 in C-PCM water in PySCF, 4 runs (2 to 14 atoms): 18 to 107 s each on 8 vCPUs (AMD EPYC, Intel Xeon).", "relaxation of the likeliest forms by B3LYP-D4 in C-PCM water, in PySCF, 4 runs (2 to 12 atoms): 16 to 182 s each on 4 vCPUs (AMD EPYC).", "a search by a learned potential (OrbMol-v2, with a cheap continuum), with single points and forces by B3LYP-D4 in C-PCM water in PySCF, 2 runs (14 to 15 atoms): 104 to 105 s each on 8 vCPUs (AMD EPYC, Intel Xeon).", "vibrations by B3LYP-D4 in C-PCM water, in PySCF, 5 runs (2 to 11 atoms): 5 to 236 s each on 4 vCPUs (AMD EPYC).", "def2-TZVPD single points in PySCF, in four functionals in SMD water, and in ωB97M-V also in C-PCM and a vacuum, 13 runs (2 to 11 atoms): 9 to 190 s each on 4 vCPUs (AMD EPYC, Intel Xeon).", "a search for forms with more bound waters by a learned potential (OrbMol-v2, with a cheap continuum), with single points by B3LYP-D4 in C-PCM water in PySCF, 2 runs (14 to 15 atoms): 29 to 37 s each on 8 vCPUs (Intel Xeon).", "a search of outer waters by a learned potential (OrbMol-v2, with a cheap continuum), 9 runs (38 to 50 atoms): 374 to 874 s each on 32 vCPUs (AMD EPYC, Intel Xeon).", "relaxation with outer waters by B3LYP-D4 in C-PCM water, in PySCF, 9 runs (38 to 50 atoms): 313 to 1,121 s each on 16 vCPUs (AMD EPYC, Intel Xeon).", "vibrations with outer waters by B3LYP-D4 in C-PCM water, in PySCF, 8 runs (38 to 47 atoms): 856 to 2,184 s each on 32 vCPUs (AMD EPYC, Intel Xeon).", "def2-TZVPD single points in PySCF, in three functionals in SMD water, 6 runs (44 to 50 atoms): 527 to 1,460 s each on 16 vCPUs (AMD EPYC, Intel Xeon).", "def2-TZVPD single points in PySCF, in three functionals in SMD water, 3 runs (38 atoms): 551 to 857 s each on 8 vCPUs (AMD EPYC, Intel Xeon).", "relaxation of the likeliest forms by B3LYP-D4 in C-PCM water, in PySCF, 2 runs (14 atoms): 139 to 142 s each on 8 vCPUs (AMD EPYC, Intel Xeon)."]}